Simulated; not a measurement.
{"formula": "SrZn2Sb2", "space_group": "P-3m1", "property": "orbital make-up of the electronic states", "method": {"name": "r²SCAN+rVV10, with Löwdin's projections of the states", "program": "our DFT code", "known_error": "In our tests on 61 crystals, our DFT code and VASP agreed within 0.05 eV on a centre and 1 point on a share nine times in ten, but another choice of orbitals often changes a share by 10 to 60% of itself, and typically moves a centre by 0.1 eV, or by 0.3 for an early metal's d and 0.7 for a metal's p."}, "notes": ["Our DFT code projects the states on free atoms' orbitals, made orthogonal by Löwdin's method, and our own script averages over energy, so counts and shares are approximate.", "A shell's centre is the mean energy of the middle 80% of its filled states, over all its element's atoms, and its marks are the means around their 10% and 90% points. Its count includes its share of the bonds, so a formally empty shell has one too.", "In our tests against measurement (in arXiv:1505.05245 and arXiv:2007.11150), r²SCAN put the d states of Zn and Cd 1.6 to 3.2 eV too high.", "Energies are from the Fermi level, and states are counted down to −17 eV. A shell may have gaps between its marks, so its centre is a mean and needn't be a level. Weight in a distant band can pull a mark far out, and the centre too.", "Densities of states are of both spins, and are converged to about 5%, except beside narrow peaks and in dips. Those at the Fermi level are averaged over about 0.1 eV, so beside a steep edge they take in its tail.", "The rest of the states lies in shells that aren't named, such as most elements' outer s, or in no orbital, as between the atoms. Most metals' empty p shells aren't projected on, so their neighbours' counts and shares take in part of that weight.", "The empty d shell of Sr is projected on for the shares, and not for the counts.", "The d shell of Sr is wide enough to take in part of the neighbours' states, so its weight at the Fermi level can be too high.", "These states are calculated without spin–orbit coupling, which would split Sb 5p."], "caution": "The crystal's structure or ground state is in some doubt; see the notes after the results.", "values": {"filled_shells": {"Zn 3d": {"electrons_per_atom": 10.0, "centre_eV": -7.69, "lower_mark_eV": -7.8, "upper_mark_eV": -7.5}, "Sb 5s": {"electrons_per_atom": 1.8, "centre_eV": -9.66, "lower_mark_eV": -10.6, "upper_mark_eV": -5.6}, "Sb 5p": {"electrons_per_atom": 4.7, "centre_eV": -2.7, "lower_mark_eV": -5.3, "upper_mark_eV": -1.1}}, "states_at_the_fermi_level_per_eV_per_atom": 0.01, "mean_states_per_eV_per_atom_in_ranges_from_the_fermi_level": {"−1.5 to 0 eV": 0.3, "−0.3 to 0 eV": 0.032, "0 to 0.3 eV": 0.007, "0 to 1.5 eV": 0.2}, "shares_at_the_fermi_level_percent": {"Sb 5p": 73, "Sb 5s": 3, "Sr 4d": 2, "Zn 3d": 2, "the rest": 19}, "states_at_the_fermi_level_per_eV_per_atom_of_its_element": {"Sr 4d": 0.001, "Zn 3d": 0.001, "Sb 5s": 0.001, "Sb 5p": 0.018}}, "structure": {"cell": {"a": 4.486, "c": 7.681}, "sites": [["Sr", "1a", 0, 0, 0], ["Zn", "2d", "1/3", "2/3", 0.3673], ["Sb", "2d", "1/3", "2/3", 0.7293]], "relaxed_in": "r²SCAN+rVV10", "starting_structure": "a measured one from the Crystallography Open Database"}, "ground_state": {"method": "r²SCAN+rVV10", "program": "our DFT code", "energy_above_hull_meV_per_atom": 0, "magnetic_order": "none"}, "notes_on_the_results": {"notes": ["Within 1.5 eV of the Fermi level the density of states, per eV and atom and averaged over about 0.1 eV, is highest (0.86) at the lower end of that range. Within 1.5 eV of the Fermi level it is lowest (0.004) at +0.05 eV.", "The remaining notes are on the crystal's structure and ground state.", "Learned potentials relaxed some other structures of this formula and put them higher, and DFT didn't calculate them, so one may still be lower.", "The ground state's bands, in r²SCAN+rVV10, touch or overlap only slightly, and that functional can close a real gap."]}, "run_times": {"this_property": ["Our DFT code, r²SCAN+rVV10 single point with density of states, 2 runs (5 atoms, 405 k-points, 2,601-point k-mesh for the density of states): 5 to 6 s each on 16 vCPUs (AMD EPYC).", "Of these, the runs added for the analysis of the shells used 96 vCPU-seconds.", "Of these, the runs added for the analysis of the Fermi level used 80 vCPU-seconds."]}}